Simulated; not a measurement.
{"formula": "Rb2Ce2PaSe6", "space_group": "C2/m", "property": "electric field gradients and quadrupole couplings", "method": {"name": "r²SCAN+rVV10", "program": "dft", "known_error": "In our tests on 74 crystals, none a known magnet or with a U, 83 quadrupole couplings lay typically 10% from the measured ones, but small ones can be far off, and in four salts with nearly degenerate d orbitals Fe's Mössbauer splittings were mostly 1.6 to 3 times too large."}, "notes": ["The gradients are for atoms at rest. Vzz is the tensor's principal value of largest size. A coupling is the size of eQVzz/h, for the isotope's tabulated quadrupole moment Q (Stone, IAEA, INDC(NDS)-0833, 2021). A site's number counts its element's sites in the structure's order.", "Spin–orbit coupling is left out, which can move the gradients at and beside Ce and Pa. In our tests it moved some heavy elements' by next to nothing, and Bi's in Bi₂Se₃ by over half.", "The gradients are those of the magnetic state, whose order, uneven filling of the orbitals or slight distortion can give a site a gradient or an asymmetry that the structure's symmetry forbids. Where it makes a site's atoms differ, the largest is given. An NQR line leaves out the hyperfine field of that order, which would split it.", "The remaining notes are on the crystal's structure and ground state.", "Few compounds of Pa have been made, so a missing competing phase is likelier than usual.", "r²SCAN leaves the 4f electron of trivalent Ce at the Fermi level, which can make an insulator a metal. A partly filled 4f shell has several states in r²SCAN, and a calculation can end in one that is up to 0.1 eV per atom above the lowest.", "A partly filled 5f shell has several states in r²SCAN, and a calculation can end in one that is up to 0.1 eV per atom above the lowest, with another gap and another ranking of the magnetic orders.", "r²SCAN puts the filled 5f levels of protactinium too high and the empty ones too low, so the real gap may be much wider than r²SCAN's.", "With spin–orbit coupling a gap in r²SCAN+rVV10 is usually too narrow, so it needn't be nearer the real one than the gap without.", "r²SCAN+rVV10 can choose the wrong magnetic order, or give one to a crystal that really has none."], "caution": "The crystal's structure or ground state is in some doubt; see the notes after the results.", "values": {"sites": {"Rb": {"Vzz_1e21_V_per_m2": -3.68, "asymmetry": 0.13, "Vzz_axis": "at 47° to its shortest bond (to Se)", "isotope": "87Rb", "quadrupole_coupling_size_MHz": 11.9, "highest_NQR_line_MHz": 5.95}, "Ce": {"Vzz_1e21_V_per_m2": null}, "Pa": {"Vzz_1e21_V_per_m2": null}, "Se1": {"Vzz_1e21_V_per_m2": -1.42, "asymmetry": 0.56}, "Se2": {"Vzz_1e21_V_per_m2": 0.81, "asymmetry": 0.64}}}, "structure": {"cell": {"a": 7.499, "b": 12.91, "c": 8.375, "beta": 107.6}, "sites": [["Rb", "4g", 0, 0.1699, 0], ["Ce", "4h", 0, 0.334, 0.5], ["Pa", "2c", 0, 0, 0.5], ["Se", "4i", 0.2535, 0, 0.3025], ["Se", "8j", 0.2276, 0.1617, 0.6972]], "relaxed_in": "r²SCAN+rVV10", "starting_structure": "a calculated one from the Alexandria database"}, "ground_state": {"method": "r²SCAN+rVV10", "program": "dft", "energy_above_hull_meV_per_atom": 24, "magnetic_order": "ferrimagnetic", "kind_of_order_is_decided_in_this_method": false}, "notes_on_the_results": {"notes": ["In 10²¹ V/m², Vzz comes out as +4.56 (asymmetry 0.10) at Ce and +9.06 (asymmetry 0.29) at Pa. That isn't given as a value, since the f shell may be partly filled, and this calculation can't be relied on for which of its orbitals are filled.", "The remaining notes are on the crystal's structure and ground state.", "The ground state's moments on protactinium are the spins alone, without the orbital moments that spin–orbit coupling brings. The real moments on protactinium, and their order, may be quite different, or they may vanish.", "The magnetic order is undecided, since the lowest states are too close to rank with confidence."]}, "run_times": {"this_property": ["r²SCAN+rVV10 single point with electric field gradients (11 atoms, 100 k-points, spin-polarised): 2.3 min on 16 vCPUs (Intel Xeon)."]}}